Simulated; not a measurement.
{"formula": "MoFeRhPt", "space_group": "I-4m2", "property": "orbital make-up of the electronic states", "method": {"name": "r²SCAN, with Löwdin's projections of the states", "program": "our DFT code", "known_error": "In our tests on 61 crystals, our DFT code and VASP agreed within 0.05 eV on a centre and 1 point on a share nine times in ten, but another choice of orbitals often changes a share by 10 to 60% of itself, and typically moves a centre by 0.1 eV, or by 0.3 for an early metal's d and 0.7 for a metal's p."}, "notes": ["Our DFT code projects the states on free atoms' orbitals, made orthogonal by Löwdin's method, and our own script averages over energy, so counts and shares are approximate.", "A shell's centre is the mean energy of the middle 80% of its filled states, over all its element's atoms, and its marks are the means around their 10% and 90% points. Its count includes its share of the bonds, so a formally empty shell has one too.", "Energies are from the Fermi level, and states are counted down to −12 eV, or −17 for Mo 4d. A shell may have gaps between its marks, so its centre is a mean and needn't be a level. Weight in a distant band can pull a mark far out, and the centre too.", "Densities of states are of both spins, and are converged to about 5%, except beside narrow peaks and in dips. Those at the Fermi level are averaged over about 0.1 eV, so beside a steep edge they take in its tail.", "The rest of the states lies in shells that aren't named, such as most elements' outer s, or in no orbital, as between the atoms. Most metals' empty p shells aren't projected on, so their neighbours' counts and shares take in part of that weight.", "These states are calculated without spin–orbit coupling, which would split Pt 5d.", "The remaining notes are on the crystal's structure and ground state.", "r²SCAN puts the magnetic metals Cr, Fe and Co too low in energy beside many of their compounds, so one that has been made can seem unstable, most of all where that element is among its competing phases.", "r²SCAN can give a metal moments that are too large, or that the real one lacks, and can choose the wrong order."], "values": {"filled_shells": {"Mo 4d": {"electrons_per_atom": 5.2, "centre_eV": -3.15, "lower_mark_eV": -6.0, "upper_mark_eV": -0.7}, "Fe 3d": {"electrons_per_atom": 6.5, "centre_eV": -3.25, "lower_mark_eV": -5.5, "upper_mark_eV": -0.9}, "Rh 4d": {"electrons_per_atom": 8.3, "centre_eV": -3.18, "lower_mark_eV": -5.8, "upper_mark_eV": -1.2}, "Pt 5d": {"electrons_per_atom": 8.8, "centre_eV": -4.38, "lower_mark_eV": -6.0, "upper_mark_eV": -1.7}}, "states_at_the_fermi_level_per_eV_per_atom": 0.53, "mean_states_per_eV_per_atom_in_ranges_from_the_fermi_level": {"−1.5 to 0 eV": 0.8, "−0.3 to 0 eV": 0.57, "0 to 0.3 eV": 0.54, "0 to 1.5 eV": 1.03}, "shares_at_the_fermi_level_percent": {"Mo 4d": 40, "Fe 3d": 22, "Rh 4d": 18, "Pt 5d": 10, "the rest": 9}, "states_at_the_fermi_level_per_eV_per_atom_of_its_element": {"Mo 4d": 0.85, "Fe 3d": 0.46, "Rh 4d": 0.39, "Pt 5d": 0.22}}, "structure": {"cell": {"a": 3.838, "c": 7.672}, "sites": [["Mo", "2a", 0, 0, 0], ["Fe", "2b", 0, 0, 0.5], ["Rh", "2c", 0, 0.5, 0.25], ["Pt", "2d", 0, 0.5, 0.75]], "relaxed_in": "r²SCAN", "starting_structure": "a calculated one from the Alexandria database"}, "ground_state": {"method": "r²SCAN", "program": "our DFT code", "energy_above_hull_meV_per_atom": 43, "magnetic_order": "ferrimagnetic"}, "notes_on_the_results": {"notes": ["Within 1.5 eV of the Fermi level the density of states, per eV and atom and averaged over about 0.1 eV, is highest (1.54) at +1.15 eV. Within 1.5 eV of the Fermi level it is lowest (0.53) at the Fermi level."]}, "run_times": {"this_property": ["Our DFT code, r²SCAN single point with density of states (4 atoms, 10×10×10 k-mesh, 19×19×19 k-mesh for the density of states, spin-polarised): 36 s on 16 vCPUs (AMD EPYC)."]}}